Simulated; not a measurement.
{"formula": "C32H32CuN2O10", "space_group": "P-1", "property": "effective masses", "method": {"name": "r²SCAN+rVV10 without spin–orbit coupling or phonons, as the bare bands' conductivity masses, averaged over each edge's carriers at 300 K", "program": "The DFT code and BoltzTraP2 26.3.1", "known_error": "We have no test on magnets or on bands as narrow as its holes', whose masses depend strongly on the functional, and whose real carriers often hop as small polarons."}, "notes": ["A carrier's mass is the harmonic mean over directions.", "The distance to the next band is the least at one k-point, among the states within 0.1 eV of the edge.", "A density-of-states mass is that of one band with both spins which would hold as many carriers.", "The moments are held in their order, which a real crystal may have lost at 300 K. Another order, even of nearly the same energy, can halve or double a heavy mass.", "Values are capped at 50 mₑ. A heavier mass is only rough, and the interpolation's noise can make it far too light.", "Coordinates of k are in the reciprocal axes of the conventional cell.", "The remaining notes are on the crystal's structure and ground state.", "r²SCAN binds monovalent Cu in oxides too weakly against divalent Cu and the metal, by about 0.1 eV for each Cu atom in our test against measurement. So it makes Cu₂O unstable against CuO and Cu, though the real one is stable.", "Without a U, the gap in r²SCAN+rVV10 of a compound with moments on an open d shell can be several times too narrow.", "r²SCAN+rVV10 can choose the wrong magnetic order, or give one to a crystal that really has none."], "caution": "Some of these results are doubtful; see the notes after them.", "values": {"electron_mass_mₑ": 2.3, "electron_masses_by_direction_mₑ": {"at 12° from a": 0.9, "at 15° from the normal to the ac plane": 5.9, "normal to the ab plane": "over 50"}, "electron_density_of_states_mass_mₑ": 2.7, "effective_density_of_conduction_states_at_300_K_per_cm3": 1.1e+20, "conduction_bottom_at": "zone-boundary point k = (0.5, 0, 0.5)", "distance_to_the_next_conduction_band_of_its_spin_eV": 0.21, "distance_to_the_conduction_bottom_of_the_other_spin_eV": 0.03, "hole_mass_mₑ": "over 50", "hole_masses_by_direction_mₑ": {"at 5° from c": 36, "at 11° from the normal to the bc plane": "over 50", "normal to the ac plane": "over 50"}, "hole_density_of_states_mass_mₑ": 9.3, "effective_density_of_valence_states_at_300_K_per_cm3": 7.1e+20, "valence_top_at": "zone-boundary point k = (0.5, 0.5, 0.5)", "distance_to_the_next_valence_band_of_its_spin_eV": 0.77, "distance_to_the_valence_top_of_the_other_spin_eV": 0.57}, "structure": {"cell": {"a": 5.739, "b": 10.925, "c": 11.958, "alpha": 78.21, "beta": 77.85, "gamma": 78.41}, "sites": [["N", "2i", 0.1535, 0.1519, 0.9855], ["H", "2i", 0.0639, 0.0538, 0.3522], ["H", "2i", 0.0847, 0.7398, 0.118], ["H", "2i", 0.0589, 0.4612, 0.8747], ["H", "2i", 0.174, 0.0318, 0.592], ["H", "2i", 0.2093, 0.845, 0.4652], ["H", "2i", 0.2553, 0.2283, 0.5375], ["H", "2i", 0.3238, 0.4574, 0.2552], ["H", "2i", 0.3557, 0.8596, 0.3197], ["H", "2i", 0.3754, 0.4266, 0.5514], ["H", "2i", 0.3336, 0.5724, 0.9146], ["H", "2i", 0.3845, 0.7033, 0.635], ["H", "2i", 0.3321, 0.2322, 0.3229], ["H", "2i", 0.4079, 0.0595, 0.0875], ["H", "2i", 0.4466, 0.658, 0.2686], ["H", "2i", 0.4194, 0.8604, 0.7062], ["H", "2i", 0.4185, 0.7534, 0.917], ["Cu", "1a", 0, 0, 0], ["C", "2i", 0.0032, 0.0316, 0.6532], ["C", "2i", 0.0335, 0.4978, 0.6496], ["C", "2i", 0.0566, 0.0125, 0.7747], ["C", "2i", 0.0597, 0.2626, 0.9266], ["C", "2i", 0.1055, 0.7294, 0.3665], ["C", "2i", 0.1039, 0.6173, 0.661], ["C", "2i", 0.1269, 0.2959, 0.5842], ["C", "2i", 0.143, 0.3739, 0.9219], ["C", "2i", 0.1817, 0.8503, 0.3762], ["C", "2i", 0.1984, 0.5269, 0.3005], ["C", "2i", 0.1961, 0.408, 0.5918], ["C", "2i", 0.2664, 0.6391, 0.3083], ["C", "2i", 0.3374, 0.1499, 0.0399], ["C", "2i", 0.3336, 0.3735, 0.9781], ["C", "2i", 0.417, 0.492, 0.9712], ["C", "2i", 0.4323, 0.2569, 0.0377], ["O", "2i", 0.0359, 0.2993, 0.2917], ["O", "2i", 0.1044, 0.9358, 0.1499], ["O", "2i", 0.2482, 0.9453, 0.8005], ["O", "2i", 0.3323, 0.6247, 0.6189], ["O", "2i", 0.485, 0.1949, 0.3495]], "relaxed_in": "r²SCAN+rVV10", "starting_structure": "a measured one from the Crystallography Open Database"}, "ground_state": {"method": "r²SCAN+rVV10", "program": "dft", "energy_above_hull_meV_per_atom": 163, "magnetic_order": "ferromagnetic", "kind_of_order_is_decided_in_this_method": false}, "notes_on_the_results": {"notes": ["Electrons, whose edge lies at the zone-boundary point k = (0.5, 0, 0.5): 0.90 mₑ at 12° from a, 5.87 at 15° from the normal to the ac plane and 3400 normal to the ab plane, with a harmonic mean of 2.33. Their density-of-states mass, that of one band with both spins which would hold as many carriers as all their valleys do, is 2.69 mₑ. At the edge's own wavevector, the next band of its spin lies 1.59 eV higher. Among the states within 0.1 eV of the edge, that vertical distance falls to about 0.21 eV. The other spin's edge lies about 0.03 eV higher.", "The valence band comes within 0.02 eV of its top at the zone-boundary point k = (0.5, 0, 0.5) too.", "Holes, whose edge lies at the zone-boundary point k = (0.5, 0.5, 0.5): 36.3 mₑ at 5° from c, 130 at 11° from the normal to the bc plane and 2600 normal to the ac plane, with a harmonic mean of 85. Their band comes within 0.02 eV of that edge at the zone-boundary point k = (0.5, 0, 0.5), where the gap counts as direct. Their density-of-states mass, that of one band with both spins which would hold as many carriers as all their valleys do, is 9.26 mₑ. At the edge's own wavevector, the next band of its spin lies 0.85 eV lower. Among the states within 0.1 eV of the edge, that vertical distance falls to about 0.77 eV. The other spin's edge lies about 0.57 eV lower.", "HSE06 puts the conduction bottom at zone-boundary point k = (0.5, 0, 0), so the electrons' masses may differ from these.", "HSE06 puts the valence top at zone-boundary point k = (0.5, 0, 0), so the holes' masses may differ from these.", "The gap of these bands, 1.52 eV, is well under HSE06's, 3.00, but HSE06 can overstate the gaps of such compounds, so either may be the nearer.", "The remaining notes are on the crystal's structure and ground state.", "Its volume ends 6% smaller than in the measured structure from which it began. The calculation leaves out thermal and zero-point expansion.", "The magnetic order is undecided, since the lowest states are too close to rank with confidence."]}, "run_times": {"this_property": ["r²SCAN+rVV10 single point with band energies, 5 runs (77 atoms, 64 k-points, spin-polarised): from 67 s (bands at 43 k-points) to 3.7 min (bands at 320 k-points) on 16 vCPUs, summing to 12 min.", "BoltzTraP2, band interpolation and Boltzmann transport (77 atoms, 4 bands, 454 irreducible k-points): 5 s on 4 vCPUs (AMD EPYC).", "Together these used 3.2 vCPU-hours."]}}